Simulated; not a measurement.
{"formula": "CuNi2Se4", "space_group": "Fd-3m", "property": "magnetic ground state among collinear orders", "method": {"name": "r²SCAN", "program": "dft", "known_error": "On metals of V to Ni other than oxides and halides in our tests, it told rightly whether a magnet has a net moment or is an antiferromagnet in 82 of 96, made strong magnets' net moments 14% too large on average, and gave moments to 13 of 22 that have no magnetic order. Its competing phases and elements may have used any of our builds. Put on one zero, their energies agreed within 0.13 meV per atom in nine of ten, but about one magnetic run in fifty ended in another state."}, "notes": ["The moments are spins alone, and a site's is that within a sphere whose radius is about 0.4 of its atom's shortest bond.", "The polarisation is averaged over about 0.1 eV.", "Moments that are too large can reverse the polarisation's sign, as they do in iron.", "In our tests r²SCAN made most magnetic metals' net moments too large, a few by over half. A weak moment can be several times too large, and even a large one may not be real.", "Without a U, r²SCAN can turn an insulating sulfide or selenide with moments into a metal, as r²SCAN did GaV₄S₈ in our tests, though most such metals had no gap in HSE06 either."], "caution": "Some of these results are doubtful; see the notes after them.", "values": {"magnetic_order": "ferromagnetic", "kind_of_order_is_decided_in_this_method": true, "net_moment_μB_per_formula_unit": 1.16, "magnetisation_T": 0.11, "site_moments_μB": {"Cu": -0.03, "Ni": 0.59}, "spin_polarisation_at_fermi_level_percent": 68, "list_of_orders": [{"order": "parallel spins", "energy_meV_per_magnetic_atom": 0}, {"order": "spins opposed in 2/3 of the Ni–Ni pairs at 3.56 Å", "energy_meV_per_magnetic_atom": 17.8}, {"order": "spins opposed in 1/4 of the Ni–Ni pairs at 3.56 Å (0.3 μB on Ni)", "energy_meV_per_magnetic_atom": 27}, {"order": "spins opposed in 1/3 of the Ni–Ni pairs at 3.56 Å (0.3 μB on Ni)", "energy_meV_per_magnetic_atom": 28}]}, "structure": {"origin_choice": 2, "cell": {"a": 10.077}, "sites": [["Cu", "8a", 0.125, 0.125, 0.125], ["Ni", "16d", 0.5, 0.5, 0.5], ["Se", "32e", 0.2607, 0.2607, 0.2607]], "relaxed_in": "r²SCAN", "starting_structure": "a calculated one from the Alexandria database"}, "ground_state": {"method": "r²SCAN", "program": "dft", "energy_above_hull_meV_per_atom": 0}, "notes_on_the_results": {"notes": ["By their coarse meshes of k-points, the list's energies can be several meV off.", "This is the lowest state found from six collinear starts. The list's distances and energies, per Ni, are from rougher runs with fewer k-points, on the structure relaxed from parallel spins. With the two compared states relaxed and with the full k-points, the best other state lies 15.7 meV per Ni higher. The list leaves out the state without moments, which lies at +31."]}}